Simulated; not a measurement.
{"formula": "C8H10N2O4", "space_group": "P-1", "property": "spin–orbit splittings at the band edges", "method": {"name": "r²SCAN with spin–orbit coupling", "program": "dft", "known_error": "In our tests on 11 semiconductors with no atom heavier than tellurium, r²SCAN's split-off energies were typically 5% under the measured ones (in Carrier and Wei, arXiv:cond-mat/0403409), while its gaps are usually too narrow, and its spin splittings have had only one test against measurement (Sakano et al., arXiv:1205.3005)."}, "notes": ["The bands, and so the gap, were made self-consistent with spin–orbit coupling, with no atom moved.", "The crystal has an inversion, which with time reversal keeps every level twofold, so no band's spins are split.", "Coordinates of k are in the reciprocal axes of the conventional cell.", "The remaining notes are on the crystal's structure and ground state.", "In a crystal of molecules, the gap in r²SCAN+rVV10 was typically 35 to 45% narrower than by G₀W₀ in our tests."], "structure": {"cell": {"a": 3.639, "b": 10.482, "c": 10.792, "alpha": 84.45, "beta": 89.34, "gamma": 84.74}, "sites": [["C", "2i", 0.0591, 0.3472, 0.2634], ["C", "2i", 0.0691, 0.2136, 0.2748], ["C", "2i", 0.0771, 0.8482, 0.6192], ["C", "2i", 0.0974, 0.5866, 0.64], ["C", "2i", 0.2295, 0.4128, 0.15], ["C", "2i", 0.2304, 0.6565, 0.5363], ["C", "2i", 0.2878, 0.0999, 0.8754], ["C", "2i", 0.3694, 0.1718, 0.7513], ["H", "2i", 0.0348, 0.5981, 0.1881], ["H", "2i", 0.0807, 0.9519, 0.6086], ["H", "2i", 0.1172, 0.4826, 0.6441], ["H", "2i", 0.1487, 0.0153, 0.8572], ["H", "2i", 0.1901, 0.1591, 0.202], ["H", "2i", 0.2129, 0.2302, 0.9938], ["H", "2i", 0.3214, 0.5839, 0.0584], ["H", "2i", 0.3506, 0.6105, 0.4576], ["H", "2i", 0.3607, 0.8506, 0.4053], ["H", "2i", 0.4454, 0.9356, 0.0827], ["O", "2i", 0.0643, 0.1722, 0.9545], ["O", "2i", 0.2671, 0.285, 0.7216], ["O", "2i", 0.4102, 0.3459, 0.0768], ["O", "2i", 0.4324, 0.9022, 0.3207], ["N", "2i", 0.193, 0.5402, 0.1338], ["N", "2i", 0.2213, 0.7846, 0.526]], "relaxed_in": "r²SCAN+rVV10", "starting_structure": "a measured one from the Crystallography Open Database"}, "values": {"r²SCAN_gap_without_the_coupling_eV": 3.27, "r²SCAN_gap_with_the_coupling_eV": 3.27, "valence_top_at": "zone-boundary point k = (0, 0, 0.5)", "conduction_bottom_at": "zone-boundary point k = (0.5, 0.5, 0)", "valence_spin_splitting_meV": 0, "valence_spin_splitting_coefficient_α_eV_Å": 0, "conduction_spin_splitting_meV": 0, "conduction_spin_splitting_coefficient_α_eV_Å": 0}, "ground_state": {"method": "r²SCAN+rVV10", "program": "dft", "energy_above_hull_meV_per_atom": 181, "magnetic_order": "none"}, "notes_on_the_results": {"notes": ["Without the coupling, neither edge is a threefold level that lies clear of the other bands, so no split-off energy is given.", "The remaining notes are on the crystal's structure and ground state.", "Another structure of this formula, in space group Pbca, made of separate C₄H₅O₂N molecules, lies 42 meV per atom below the crystal."]}, "run_times": {"this_property": ["r²SCAN single point, 2 runs (48 atoms): 5 s (28 k-points) and 9 s (96 k-points) on 16 vCPUs (AMD EPYC).", "r²SCAN single point with band energies, 3 runs (48 atoms, 28 k-points): from 9 s (bands at 81 k-points) to 19 s (bands at 110 k-points) on 16 vCPUs, summing to 41 s.", "r²SCAN+SOC single point with band energies (48 atoms, 28 k-points, with a search for the band edges over many further k-points): 19 s on 16 vCPUs (AMD EPYC).", "Together these used 20 vCPU-minutes."]}}